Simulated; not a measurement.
{"series": "Binding of C₂H₇NO, to give In(III) with n × ethanolamine, at a net charge of +3", "what_changes": "the number of ligands, n", "about": "These values are gathered from the members' own records, and the series may have further members that aren't given here. A pair of members is compared in the methods that have both. The methods disagree on it if two put it in opposite orders, each by more than any stated margin, and it's otherwise too close to tell if one is within that margin. Signs are counted likewise. A percentage is null where the mean size is within the margin. Agreement between methods doesn't show that they're right.", "quantities": [{"quantity": "log₁₀ K of binding, with 12 outer waters", "methods_and_checks": ["Single points in def2-TZVPD and SMD water, with any CCSD(T) in a local approximation (DLPNO) and near its basis limit, on B3LYP-D4's structures and vibrations of the lowest forms that a learned potential proposed, at 25 °C. Any CCSD(T) has ωB97M-V's outer waters. All methods share their arrangements, which scatter by about 6 kJ/mol a solute, so small differences between members may be chance. Against 553 binding constants that were measured, or follow from measured constants, ωB97M-V's values with 12 outer waters were 2.5 powers of ten off on average (50% of their mean size), with a mean error of +1.8. The other methods' average misses were: PBE0-D3(BJ) 3.3, r²SCAN-D4 2.9, CCSD(T) 2.5 (on 131). Between like-charged cases that differ only in the ion or the ligand, the 2741 changes were off by 67% of their measured mean size, and 92% of the 1754 of a power of ten or more had the right sign. Within one oxidation state, the 2708 changes were off by 67% of their measured mean size, and 92% of the 1736 of a power of ten or more had the right sign. The check of ωB97M-V, whose marks were 2 powers of ten, 50% and 85%, was missed."], "members": [{"member": "n = 1", "note": "[In(H₂O)₆]³⁺ + C₂H₇NO ⇌ [In(C₂H₇NO)(H₂O)₄]³⁺ + 2 H₂O. Its record lists a doubt.", "ωB97M-V": 5.4, "PBE0-D3(BJ)": 6.3, "r²SCAN-D4": 4.8, "CCSD(T)": 6.2}, {"member": "n = 2", "note": "[In(C₂H₇NO)(H₂O)₄]³⁺ + C₂H₇NO ⇌ [In(C₂H₇NO)₂(H₂O)₂]³⁺ + 2 H₂O. Its record lists a doubt.", "ωB97M-V": 3.4, "PBE0-D3(BJ)": 3.9, "r²SCAN-D4": 2.9, "CCSD(T)": 4.2}], "agreement": {"margin": 0.5, "all methods": {"on_each_member's_sign": {"agree": 2, "disagree": 0}, "on_each_pair's_order": {"agree": 1, "disagree": 0}}, "PBE0-D3(BJ) against ωB97M-V": {"on_each_member's_sign": {"agree": 2, "disagree": 0}, "on_each_pair's_order": {"agree": 1, "disagree": 0}, "mean_difference": 0.7, "mean_absolute_difference_as_percent_of_the_mean_size": 15.9, "mean_absolute_difference_in_changes_between_members_as_percent_of_their_mean_size": 20.0}, "r²SCAN-D4 against ωB97M-V": {"on_each_member's_sign": {"agree": 2, "disagree": 0}, "on_each_pair's_order": {"agree": 1, "disagree": 0}, "mean_difference": -0.55, "mean_absolute_difference_as_percent_of_the_mean_size": 12.5, "mean_absolute_difference_in_changes_between_members_as_percent_of_their_mean_size": 5.0}, "CCSD(T) against ωB97M-V": {"on_each_member's_sign": {"agree": 2, "disagree": 0}, "on_each_pair's_order": {"agree": 1, "disagree": 0}, "mean_difference": 0.8, "mean_absolute_difference_as_percent_of_the_mean_size": 18.2, "mean_absolute_difference_in_changes_between_members_as_percent_of_their_mean_size": 0.0}}}, {"quantity": "log₁₀ K of binding, with no outer waters", "methods_and_checks": ["Single points in def2-TZVPD and SMD water, with any CCSD(T) in a local approximation (DLPNO) and near its basis limit, on B3LYP-D4's structures and vibrations of the lowest forms that a learned potential proposed, at 25 °C. Each species' form was chosen by ωB97M-V, allowing for outer waters, and so needn't be its lowest without them, or in another method. Against 553 binding constants that were measured, or follow from measured constants, ωB97M-V's values with no outer waters were 9.3 powers of ten off on average (185% of their mean size), with a mean error of +9.3. The other methods' average misses were: PBE0-D3(BJ) 10.0, r²SCAN-D4 10.1, LC-ωPBE-D3(BJ) 10.4, CCSD(T) 9.1 (on 188). Between like-charged cases that differ only in the ion or the ligand, the 2741 changes were off by 121% of their measured mean size, and 93% of the 1754 of a power of ten or more had the right sign. Within one oxidation state, the 2708 changes were off by 120% of their measured mean size, and 93% of the 1736 of a power of ten or more had the right sign. The check of ωB97M-V, whose marks were 2 powers of ten, 50% and 85%, was missed."], "members": [{"member": "n = 1", "note": "[In(H₂O)₆]³⁺ + C₂H₇NO ⇌ [In(C₂H₇NO)(H₂O)₄]³⁺ + 2 H₂O. Its record lists a doubt.", "ωB97M-V": 8.8, "PBE0-D3(BJ)": 9.5, "r²SCAN-D4": 8.6, "LC-ωPBE-D3(BJ)": 10.3, "CCSD(T)": 9.7}, {"member": "n = 2", "note": "[In(C₂H₇NO)(H₂O)₄]³⁺ + C₂H₇NO ⇌ [In(C₂H₇NO)₂(H₂O)₂]³⁺ + 2 H₂O. Its record lists a doubt.", "ωB97M-V": 8.1, "PBE0-D3(BJ)": 8.8, "r²SCAN-D4": 7.8, "LC-ωPBE-D3(BJ)": 9.6, "CCSD(T)": 9.0}], "agreement": {"margin": 0.5, "all methods": {"on_each_member's_sign": {"agree": 2, "disagree": 0}, "on_each_pair's_order": {"agree": 1, "disagree": 0}}, "PBE0-D3(BJ) against ωB97M-V": {"on_each_member's_sign": {"agree": 2, "disagree": 0}, "on_each_pair's_order": {"agree": 1, "disagree": 0}, "mean_difference": 0.7, "mean_absolute_difference_as_percent_of_the_mean_size": 8.3, "mean_absolute_difference_in_changes_between_members_as_percent_of_their_mean_size": 0.0}, "r²SCAN-D4 against ωB97M-V": {"on_each_member's_sign": {"agree": 2, "disagree": 0}, "on_each_pair's_order": {"agree": 1, "disagree": 0}, "mean_difference": -0.25, "mean_absolute_difference_as_percent_of_the_mean_size": 3.0, "mean_absolute_difference_in_changes_between_members_as_percent_of_their_mean_size": 14.3}, "LC-ωPBE-D3(BJ) against ωB97M-V": {"on_each_member's_sign": {"agree": 2, "disagree": 0}, "on_each_pair's_order": {"agree": 1, "disagree": 0}, "mean_difference": 1.5, "mean_absolute_difference_as_percent_of_the_mean_size": 17.8, "mean_absolute_difference_in_changes_between_members_as_percent_of_their_mean_size": 0.0}, "CCSD(T) against ωB97M-V": {"on_each_member's_sign": {"agree": 2, "disagree": 0}, "on_each_pair's_order": {"agree": 1, "disagree": 0}, "mean_difference": 0.9, "mean_absolute_difference_as_percent_of_the_mean_size": 10.7, "mean_absolute_difference_in_changes_between_members_as_percent_of_their_mean_size": 0.0}}}, {"quantity": "the product's shortest bond from the centre to that ligand, in Å", "methods_and_checks": ["B3LYP-D4 in C-PCM water, with no outer waters. Each species' form was chosen by ωB97M-V, allowing for outer waters, and so needn't be its lowest without them, or in another method."], "members": [{"member": "n = 1", "note": "In [In(C₂H₇NO)(H₂O)₄]³⁺.", "B3LYP-D4": 2.215}, {"member": "n = 2", "note": "In [In(C₂H₇NO)₂(H₂O)₂]³⁺.", "B3LYP-D4": 2.219}]}]}